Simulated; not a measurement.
{"formula": "KCaInSe3", "space_group": "Cmcm", "property": "orbital make-up of the electronic states", "method": {"name": "r²SCAN+rVV10, with Löwdin's projections of the states", "program": "our DFT code", "known_error": "In our tests on 61 crystals, our DFT code and VASP agreed within 0.05 eV on a centre and 1 point on a share nine times in ten, but another choice of orbitals often changes a share by 10 to 60% of itself, and typically moves a centre by 0.1 eV, or by 0.3 for an early metal's d and 0.7 for a metal's p."}, "notes": ["Our DFT code projects the states on free atoms' orbitals, made orthogonal by Löwdin's method, and our own script averages over energy, so counts and shares are approximate.", "A shell's centre is the mean energy of the middle 80% of its filled states, over all its element's atoms, and its marks are the means around their 10% and 90% points. Its count includes its share of the bonds, so a formally empty shell has one too.", "Energies are from the valence-band top, and states are counted down to −17 eV. A shell may have gaps between its marks, so its centre is a mean and needn't be a level. Weight in a distant band can pull a mark far out, and the centre too.", "The shares of the highest filled and the lowest empty state are means over any states that are degenerate with them. Those within 0.3 eV can differ, since a flatter band nearby can outweigh that state.", "The rest of the states lies in shells that aren't named, such as most elements' outer s, or in no orbital, as between the atoms. Most metals' empty p shells aren't projected on, so their neighbours' counts and shares take in part of that weight.", "The empty d shell of Ca is projected on for the shares, and not for the counts.", "The d shell of Ca is wide enough to take in part of the neighbours' states, so its weight in the filled states can be too high.", "These states are calculated without spin–orbit coupling, which would split In 5p and Se 4p.", "The remaining notes are on the crystal's structure and ground state.", "The gap in r²SCAN+rVV10 is typically 20 to 30% too narrow, by our tests."], "values": {"filled_shells": {"K 3p": {"electrons_per_atom": 6.0, "centre_eV": -13.32, "lower_mark_eV": -13.4, "upper_mark_eV": -13.2}, "In 5s": {"electrons_per_atom": 1.0, "centre_eV": -5.91, "lower_mark_eV": -12.2, "upper_mark_eV": -4.5}, "In 5p": {"electrons_per_atom": 1.8, "centre_eV": null, "lower_mark_eV": null, "upper_mark_eV": -1.7}, "Se 4p": {"electrons_per_atom": 4.9, "centre_eV": -1.52, "lower_mark_eV": -3.6, "upper_mark_eV": -0.4}}, "shares_within_0.3_eV_of_the_valence_band_top_percent": {"Se 4p": 96, "Ca 3d": 1, "the rest": 2}, "shares_within_0.3_eV_of_the_conduction_band_bottom_percent": {"In 5s": 30, "Se 4p": 27, "In 5p": 9, "Ca 3d": 2, "the rest": 32}, "shares_of_the_highest_filled_state_percent": {"Se 4p": 97, "In 5p": 1, "the rest": 2}, "shares_of_the_lowest_empty_state_percent": {"In 5s": 29, "Se 4p": 22, "In 5p": 9, "Ca 3d": 2, "the rest": 38}}, "structure": {"cell": {"a": 4.235, "b": 14.697, "c": 11.434}, "sites": [["K", "4c", 0, 0.252, 0.25], ["Ca", "4a", 0, 0, 0], ["In", "4c", 0, 0.5393, 0.25], ["Se", "4c", 0, 0.9282, 0.25], ["Se", "8f", 0, 0.3678, 0.564]], "relaxed_in": "r²SCAN+rVV10", "starting_structure": "a calculated one from the Alexandria database"}, "ground_state": {"method": "r²SCAN+rVV10", "program": "our DFT code", "energy_above_hull_meV_per_atom": 62, "magnetic_order": "none"}, "notes_on_the_results": {"notes": ["Part of In 5p lies far down, among the s bands, which pull its lower mark down to −12.0 eV, and can pull its centre too, which comes out at −4.80 eV, so neither is given as a value.", "The highest energy at which K 3p holds most of the states is −13.24 eV, and the next band begins 0.40 eV above that."]}, "run_times": {"this_property": ["Our DFT code, r²SCAN+rVV10 single point with density of states, 2 runs (12 atoms, 108 k-points, 980-point k-mesh for the density of states): 72 to 84 s each on 16 vCPUs (Intel Xeon).", "Of these, the runs added for the analysis of the shells (methods run: r²SCAN+rVV10) used 19 vCPU-minutes.", "Of these, the runs added for the analysis of the band edges (methods run: r²SCAN+rVV10) used 22 vCPU-minutes.", "A calculation may also rest on runs that weren't added for it."]}}